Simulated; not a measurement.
{"formula": "Ni2GeSi", "space_group": "P2_1/m", "property": "phonon spectrum", "method": {"name": "harmonic phonons by finite displacements in r²SCAN", "program": "The DFT code for the forces and phonopy 4.13 for the interpolation, with our own scripts for the force constants and sums", "known_error": "In our tests on crystals that r²SCAN makes metals without moments, the entropy at 298 K was typically 2% from the measured one and at worst 13% too low (13 crystals), the highest optical frequency at Γ, without any longitudinal shift, typically 4% and at worst 14% (14), and the zone's boundary wasn't tested."}, "notes": ["The force constants are from frozen waves at 10 distinct wavevectors, on a superlattice that is at least 11 Å across.", "The electrons are smeared by 0.15 eV, which weakens any anomaly that comes from the Fermi surface.", "The sums over the modes are given whether or not the crystal survives to each temperature, and leave out anharmonicity, thermal expansion and the electrons' part.", "The k-points can move a metal's low modes far: in our tests a denser mesh raised one by half in one metal, and made a large imaginary one real in another.", "An instability that the Fermi surface causes between the calculated wavevectors could be missed, as could a weak one to a uniform strain.", "The Debye temperature is that of a Debye spectrum with the same mean frequency, and can lie far from the usual one, which rests on the sound waves.", "The dispersion's lines are in the reciprocal axes of the conventional cell, and run from Γ up to the wave that doubles the primitive cell. A point with * is interpolated, which is least sure for the lowest branches, and can make a real mode imaginary.", "Wavevectors q are in the reciprocal axes of the conventional cell."], "values": {"has_imaginary_modes": false, "highest_frequency_cm-1": 398, "optical_frequencies_at_gamma_cm-1": [128, 162, 162, 165, 172, 181, 186, 202, 208, 232, 236, 237, 243, 269, 277, 290, 315, 318, 322, 390, 391], "frequencies_at_zone_boundary_cm-1": {"q = (0, 0, 1/2)": [85, 95, 103, 114, 139, 146, 167, 168, 176, 188, 208, 213, 215, 227, 242, 243, 271, 282, 294, 316, 319, 322, 386, 398], "q = (1/2, 0, 1/2)": [95, 102, 118, 127, 129, 138, 144, 149, 197, 205, 210, 218, 226, 230, 230, 232, 272, 276, 296, 307, 310, 324, 380, 396], "q = (1/2, 1/2, 0)": [102, 102, 118, 118, 152, 152, 169, 169, 196, 196, 206, 206, 211, 211, 241, 241, 256, 256, 293, 293, 360, 360, 376, 376], "q = (0, 1/2, 1/2)": [109, 109, 118, 118, 153, 153, 184, 184, 192, 192, 207, 207, 221, 221, 250, 250, 261, 261, 297, 297, 363, 363, 378, 378], "q = (1/2, 0, 0)": [109, 110, 118, 119, 140, 150, 158, 159, 162, 184, 203, 204, 221, 223, 237, 238, 265, 271, 298, 309, 311, 325, 378, 391], "q = (0, 1/2, 0)": [116, 116, 133, 133, 160, 160, 168, 168, 179, 179, 199, 199, 226, 226, 255, 255, 270, 270, 288, 288, 358, 358, 378, 378], "q = (1/2, 1/2, 1/2)": [116, 116, 119, 119, 156, 156, 164, 164, 175, 175, 195, 195, 209, 209, 254, 254, 268, 268, 288, 288, 362, 362, 377, 377]}, "dispersion_cm-1": {"(ζ, 0, 0)": {"ζ = 0": [0, 0, 0, 128, 162, 162, 165, 172, 181, 186, 202, 208, 232, 236, 237, 243, 269, 277, 290, 315, 318, 322, 390, 391], "ζ = 1/8*": [32, 33, 46, 129, 152, 162, 165, 176, 179, 185, 200, 211, 231, 233, 238, 243, 267, 277, 290, 313, 317, 323, 387, 391], "ζ = 1/4*": [63, 65, 89, 131, 141, 154, 158, 173, 179, 186, 196, 216, 224, 235, 235, 240, 266, 275, 292, 311, 315, 324, 384, 391], "ζ = 3/8*": [91, 92, 126, 130, 133, 147, 148, 165, 173, 188, 196, 213, 220, 227, 237, 238, 265, 272, 296, 309, 313, 325, 380, 391], "ζ = 1/2": [109, 110, 118, 119, 140, 150, 158, 159, 162, 184, 203, 204, 221, 223, 237, 238, 265, 271, 298, 309, 311, 325, 378, 391]}, "(0, ζ, 0)": {"ζ = 0": [0, 0, 0, 128, 162, 162, 165, 172, 181, 186, 202, 208, 232, 236, 237, 243, 269, 277, 290, 315, 318, 322, 390, 391], "ζ = 1/8*": [44, 54, 65, 122, 153, 159, 159, 178, 183, 186, 200, 207, 225, 237, 239, 246, 268, 278, 287, 310, 327, 329, 387, 389], "ζ = 1/4*": [84, 99, 118, 118, 135, 151, 152, 180, 186, 196, 197, 200, 211, 233, 246, 253, 267, 278, 284, 301, 342, 343, 381, 386], "ζ = 3/8*": [110, 121, 123, 136, 136, 151, 162, 183, 183, 185, 194, 201, 217, 226, 252, 257, 266, 276, 284, 294, 354, 354, 377, 381], "ζ = 1/2": [116, 116, 133, 133, 160, 160, 168, 168, 179, 179, 199, 199, 226, 226, 255, 255, 270, 270, 288, 288, 358, 358, 378, 378]}, "(0, 0, ζ)": {"ζ = 0": [0, 0, 0, 128, 162, 162, 165, 172, 181, 186, 202, 208, 232, 236, 237, 243, 269, 277, 290, 315, 318, 322, 390, 391], "ζ = 1/8*": [25, 30, 41, 125, 157, 161, 165, 175, 181, 189, 202, 209, 227, 232, 236, 250, 267, 279, 291, 315, 318, 322, 389, 392], "ζ = 1/4*": [48, 58, 79, 118, 147, 157, 166, 179, 180, 189, 206, 211, 216, 230, 236, 253, 266, 281, 292, 315, 318, 322, 388, 394], "ζ = 3/8*": [70, 85, 106, 111, 134, 154, 167, 177, 177, 185, 210, 211, 214, 228, 238, 249, 269, 282, 294, 316, 318, 323, 386, 397], "ζ = 1/2": [85, 95, 103, 114, 139, 146, 167, 168, 176, 188, 208, 213, 215, 227, 242, 243, 271, 282, 294, 316, 319, 322, 386, 398]}}, "density_of_states": {"bin_width_cm-1": 20, "percent_of_modes": [0, 0, 1, 1, 3, 7, 6, 9, 7, 9, 11, 6, 7, 7, 7, 3, 3, 4, 5, 5]}, "mean_frequency_cm-1": 222, "mean_frequency_by_element_cm-1": {"Ni": 201, "Ge": 182, "Si": 306}, "debye_temperature_of_the_mean_frequency_K": 427, "widest_gap_cm-1": 11, "branch_groups": [{"branches": 22, "range_cm-1": [0, 363], "kinetic_energy_percent": {"Ni": 53, "Ge": 27, "Si": 20}}, {"branches": 2, "range_cm-1": [374, 398], "kinetic_energy_percent": {"Si": 83, "Ni": 17}}], "zero_point_energy_meV_per_atom": 41.4, "vibrational_free_energy_meV_per_atom": {"50 K": 41, "100 K": 39, "200 K": 26, "298 K": 3, "600 K": -108, "1000 K": -315}, "vibrational_entropy_J_per_K_mol_atoms": {"50 K": 1.4, "100 K": 6.7, "200 K": 18.0, "298 K": 26.5, "600 K": 43.0, "1000 K": 55.5}, "isochoric_heat_capacity_J_per_K_mol_atoms": {"50 K": 3.9, "100 K": 12.1, "200 K": 20.0, "298 K": 22.4, "600 K": 24.3, "1000 K": 24.7}, "isochoric_specific_heat_at_298_K_J_per_g_K": 0.412, "mean_on_site_force_constant_N_per_m": {"Ni": 155, "Ge": 159, "Si": 166}, "rms_displacement_along_one_axis_at_298_K_Å": {"Ni": 0.071, "Ge": 0.072, "Si": 0.072}, "rms_displacement_along_one_axis_at_0_K_Å": {"Ni": 0.041, "Ge": 0.039, "Si": 0.047}, "rms_displacement_by_axis_at_298_K_Å": {"Ni": {"a": 0.067, "b": 0.078, "c": 0.068}, "Ge": {"a": 0.072, "b": 0.07, "c": 0.073}, "Si": {"a": 0.071, "b": 0.072, "c": 0.074}}}, "structure": {"cell": {"a": 5.214, "b": 3.381, "c": 5.72, "beta": 90.08}, "sites": [["Ni", "2e", 0.001, 0.25, 0.2977], ["Ni", "2e", 0.5109, 0.25, 0.1806], ["Ge", "2e", 0.6874, 0.25, 0.588], ["Si", "2e", 0.1834, 0.25, 0.9211]], "relaxed_in": "r²SCAN", "starting_structure": "an ordered model of a disordered alloy, made by putting other elements into a structure from the Materials Project or the Crystallography Open Database and relaxing it with the learned potential PET-OMat"}, "ground_state": {"method": "r²SCAN", "program": "dft", "energy_above_hull_meV_per_atom": 33, "magnetic_order": "none"}, "notes_on_the_results": {"notes": ["The zone's boundary is listed only where a wave doubles the cell. The softest mode there has 59% of its kinetic energy on Ni, 25% on Ge and 15% on Si, and moves the atoms mostly along b."]}, "run_times": {"this_property": ["r²SCAN single point, 89 runs: from 16 s (8 atoms, 1,024 k-points) to 2.9 min (32 atoms, 256 k-points) on 16 vCPUs (AMD EPYC), summing to 1.8 h.", "phonopy, phonon spectrum and thermal properties from given force constants (8 atoms): 2 s on 4 vCPUs (AMD EPYC).", "phonopy, phonon density of states from given force constants (8 atoms): 2 s on 4 vCPUs (AMD EPYC).", "phonopy, phonon dispersion from given force constants (8 atoms): 2 s on 4 vCPUs (AMD EPYC).", "Together these used 28 vCPU-hours."]}}